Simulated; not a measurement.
{"material": "amorphous AlN", "defect": "V in place of Al", "method": "These results are calculated by density functional theory, in the hybrid HSE06 unless a key names another functional. The film is modelled by 6 periodic cells, with no surface, which were chosen from 12 for a low energy and a wide gap. First the learned potential PET-MAD-S 1.6 quenched them from the melt at about 100 K/ps, with springs to keep hot anions from pairing. r²SCAN then aged each by keeping whichever of over 100 local disturbances lowered it, and r²SCAN+rVV10 relaxed it to zero stress. Plain r²SCAN then relaxed its atoms once more. Each site is a random Al atom of a cell. The film only relaxes about the defect, and isn't melted or annealed with it, so an impurity that was there during growth may be bonded otherwise. Our plane-wave PAW DFT code relaxed each charge at fixed volume and spin, first in r²SCAN (500 eV) from distorted starts and from the neighbouring charges' structures, and then in HSE06 (450 eV) from the best of those, at the k-point (¼, ¼, ¼), with Γ too for the band edges. Spin–orbit coupling and zero-point motion are left out. Charged cells have Kumagai and Oba's correction, and vertical levels that of Gake et al., both in our own code, with the film's dielectric constants from perturbation theory in r²SCAN, at Γ in one to three of its cells.", "known_error": "In our tests, mostly on vacancies, H and main-group guests in oxides and nitrides, a site's thermodynamic level in HSE06 moved by 0.05 eV in VASP at the same structures (root mean square), by 0.2 in a cell four times as large, and by 0.2 with 60% more starts, which moved a mean of six sites by 0.1. Most hardly moved, and a few by 1 eV or more. Those starts moved HSE06's vertical levels by 0.4 eV, and formation energies in both HSE06 and r²SCAN by 0.2, apart from two sites in Si₃N₄. Where we compared them, HSE06's gaps of such cells lay from about 1.5 eV under measured ones (SiO₂ and AlN) to about 1 over (Nb₂O₅), so whether a level near an edge is in a real film's gap isn't settled.", "check_against_measurements": "We found no measured level of an identified defect in an amorphous nitride. In HSE06, eleven vertical levels in amorphous oxides were 0.9 eV from measured absorption, photoemission and detrapping energies (root mean square), which misses our bar of 0.6, though an absorption also has the attraction that these leave out. The error in a change was 1.2 eV, against 2.1 for predicting none. HSE06's thermodynamic levels in two silicate glasses failed against redox potentials in melts: under 80% of pairs were in order, and changes were worse than predicting none. A melt compensates each charge and these cells don't, and the errors follow the defect's charge, by about 1 eV for each unit.", "definitions": "A level is the Fermi level at which two relaxed charges are equal in energy, whatever barrier lies between them. A vertical level keeps the atoms of its first charge, and has no attraction between electron and hole. Each method's edges are its own highest filled and lowest empty levels of the same cell with nothing added. They can be tail states, and they and the film's own traps can lie on the miscoordinated atoms that a fast quench leaves. U is the level at which a charge gains an electron less that at which it loses one. It is given only at sites where every carrier is on or beside the defect, and the spin on the V changes in both steps with no bond between anions made or broken, so its mean needn't be the difference of the mean levels. A carrier counts as spread if under about half of it lies in a sphere of 15 atoms' volume. So small a cell can't hold a shallow, hydrogen-like state. A state with no unpaired electron is spin-restricted. Each method has its own state of each charge, which is the lowest that it found, except that one with a spread carrier has to be 0.7 eV lower to count, and one with a carrier trapped elsewhere 0.5 eV. Charges that weren't tried can be lower, as the film itself can trap further carriers. A bond is any contact within 0.45 Å of the covalent radii's sum that no third atom bridges at over 80°. Formation energies have the Fermi level at the method's own valence edge, and exchange atoms with bcc V and fcc Al. They leave out what the glass itself gained, where undoing the defect shows a gain. If the V held all the change, its formal valence would be the charge plus 3. An atom's spin or share is that in its Voronoi cell.", "charges_tried": ["+2", "+1", "0", "−1"], "site": "4 of 6", "place_angstrom": [8.48, 9.58, 3.5], "bonds_of_the_Al_that_was_there_in_r2scan": "N at 1.79, N at 1.83, N at 1.92, N at 1.98 Å", "the_host_cells_atoms_by_number_of_bonds_in_r2scan": {"Al": {"3": 1, "4": 46, "5": 7}, "N": {"3": 2, "4": 48, "5": 4}}, "structure_before_relaxing_made_from_the_r2scan_host": {"lattice_angstrom": [[10.64, 0.032, 0.076], [0.032, 10.43, -0.013], [0.077, -0.012, 10.576]], "positions_angstrom": {"Al1": [0.08, 3.07, 1.51], "Al2": [3.07, 3.38, 2.06], "Al3": [7.61, 7.32, 9.14], "Al4": [1.9, 0.42, 2.37], "Al5": [6.91, 9.7, 7.5], "Al6": [1.07, 4.01, 9.24], "Al7": [3.05, 5.89, 10.3], "Al8": [10.5, 1.34, 9.67], "Al9": [6.31, 9.8, 10.33], "Al10": [8.02, 2.43, 0.24], "Al11": [1.27, 5.25, 1.97], "Al12": [1.9, 6.52, 4.48], "Al13": [4.07, 3.33, 9.37], "Al14": [9.0, 4.56, 8.73], "Al15": [5.57, 10.04, 2.49], "Al16": [0.2, 6.33, 6.88], "Al17": [3.34, 9.03, 0.44], "Al18": [6.84, 1.03, 5.59], "Al19": [6.19, 1.98, 8.67], "Al20": [9.83, 1.32, 5.18], "Al21": [0.32, 9.42, 4.92], "Al22": [7.14, 7.57, 1.67], "Al23": [8.55, 4.41, 5.58], "Al24": [6.03, 8.56, 4.52], "Al25": [3.07, 5.5, 7.19], "Al26": [9.64, 6.77, 3.81], "Al27": [3.93, 2.73, 6.53], "Al28": [3.9, 0.07, 8.43], "Al29": [5.58, 2.26, 0.91], "Al30": [10.1, 0.77, 2.19], "Al31": [7.27, 4.97, 2.44], "Al32": [9.98, 9.31, 7.76], "Al33": [0.58, 8.18, 1.86], "Al34": [7.62, 2.28, 3.06], "Al35": [5.61, 3.94, 4.78], "Al36": [4.65, 7.67, 8.6], "Al37": [6.13, 4.9, 7.8], "Al38": [1.31, 8.48, 9.44], "Al39": [6.55, 5.11, 10.47], "Al40": [1.56, 1.09, 7.09], "Al41": [4.76, 6.52, 5.56], "Al42": [9.36, 9.02, 0.22], "Al43": [3.12, 8.49, 3.56], "Al44": [0.72, 3.85, 6.39], "Al45": [4.42, 5.67, 2.53], "Al46": [8.21, 7.48, 5.93], "Al47": [4.45, 10.44, 5.56], "Al48": [2.36, 1.4, 10.29], "Al49": [4.65, 2.03, 3.53], "Al50": [9.65, 6.08, 0.57], "Al51": [1.67, 2.32, 4.13], "Al52": [2.36, 8.47, 6.65], "Al53": [8.63, 2.49, 7.47], "N54": [3.01, 5.25, 1.38], "N55": [9.71, 9.47, 2.03], "N56": [10.6, 0.18, 6.51], "N57": [4.95, 9.48, 0.95], "N58": [7.79, 4.22, 7.28], "N59": [4.72, 4.62, 6.38], "N60": [1.64, 5.47, 5.97], "N61": [10.68, 4.83, 8.02], "N62": [0.83, 1.36, 0.94], "N63": [3.75, 7.24, 6.98], "N64": [3.74, 6.7, 3.94], "N65": [1.8, 8.37, 4.89], "N66": [5.96, 6.11, 1.59], "N67": [8.29, 8.37, 7.62], "N68": [3.0, 1.65, 3.05], "N69": [4.53, 3.91, 3.27], "N70": [0.29, 4.58, 0.42], "N71": [9.78, 2.97, 5.95], "N72": [6.18, 9.81, 5.86], "N73": [5.14, 1.95, 5.31], "N74": [9.07, 2.22, 1.83], "N75": [2.22, 9.07, 2.0], "N76": [7.67, 8.48, 10.61], "N77": [9.43, 6.05, 5.59], "N78": [1.22, 3.64, 2.88], "N79": [6.49, 6.97, 5.33], "N80": [6.93, 3.66, 1.12], "N81": [2.08, 2.57, 5.98], "N82": [2.85, 4.7, 8.9], "N83": [5.98, 6.44, 8.87], "N84": [4.34, 1.9, 8.16], "N85": [7.38, 3.95, 4.11], "N86": [0.79, 7.99, 7.64], "N87": [1.35, 2.11, 8.81], "N88": [9.18, 2.68, 9.31], "N89": [6.01, 1.41, 2.54], "N90": [8.37, 5.76, 9.91], "N91": [7.35, 1.2, 7.38], "N92": [10.2, 10.01, 9.45], "N93": [0.72, 6.65, 3.0], "N94": [8.64, 6.3, 2.25], "N95": [5.84, 3.79, 9.25], "N96": [2.64, 10.11, 9.72], "N97": [5.47, 9.42, 8.65], "N98": [0.48, 0.73, 3.77], "N99": [3.13, 7.59, 9.82], "N100": [10.71, 7.64, 0.24], "N101": [6.7, 1.21, 10.29], "N102": [3.04, 10.24, 6.79], "N103": [3.68, 2.52, 0.43], "N104": [9.35, 8.5, 4.69], "N105": [8.22, 0.94, 4.32], "N106": [6.93, 8.87, 2.96], "N107": [4.47, 9.58, 3.95], "V108": [8.48, 9.58, 3.5]}}, "gap_in_hse06_ev": 3.6, "gap_in_r2scan_ev": 2.86, "levels": [{"charges": "+2/+1", "above_valence_edge_in_hse06_ev": 0.7, "below_conduction_edge_in_hse06_ev": 2.9, "above_valence_edge_in_r2scan_ev": 0.47}, {"charges": "+1/0", "above_valence_edge_in_hse06_ev": 1.81, "below_conduction_edge_in_hse06_ev": 1.8, "above_valence_edge_in_r2scan_ev": 1.48}, {"charges": "0/−1", "above_valence_edge_in_hse06_ev": 3.72, "below_conduction_edge_in_hse06_ev": -0.12, "above_valence_edge_in_r2scan_ev": 3.18, "notes_on_hse06": ["Here it lies above the conduction edge, so charge −1 is at best metastable."]}], "vertical_levels": [{"from_charge": "+2", "to_charge": "+1", "above_valence_edge_in_hse06_ev": 1.54, "below_conduction_edge_in_hse06_ev": 2.06}, {"from_charge": "+1", "to_charge": "+2", "above_valence_edge_in_hse06_ev": -0.09, "below_conduction_edge_in_hse06_ev": 3.69, "notes_on_hse06": ["Here it lies within the valence band."]}, {"from_charge": "+1", "to_charge": "0", "above_valence_edge_in_hse06_ev": 2.68, "below_conduction_edge_in_hse06_ev": 0.93}, {"from_charge": "0", "to_charge": "+1", "above_valence_edge_in_hse06_ev": 0.97, "below_conduction_edge_in_hse06_ev": 2.63}, {"from_charge": "−1", "to_charge": "0", "above_valence_edge_in_hse06_ev": 2.91, "below_conduction_edge_in_hse06_ev": 0.69}], "u_by_charge_in_hse06_ev": {"+1": 1.1, "0": 1.91}, "gained_by_the_glass_itself_in_hse06_ev": 0.15, "gained_by_the_glass_itself_in_r2scan_ev": 0.15, "states_in_hse06": [{"charge": "+2", "unpaired_electrons": 0, "lowest_of_the_charges_tried_at_fermi_levels": "below 0.70 eV", "formation_energy_in_r2scan_ev": -0.03, "correction_included_in_hse06_ev": 0.96, "bonds_of_the_added_V": "N at 1.74, N at 1.74, N at 1.83, N at 1.93 Å", "unpaired_electrons_tried_in_either_method": [0, 2], "starts": {"HSE06": 1, "r²SCAN": 14}, "largest_force_ev_per_angstrom": 0.006, "relaxed_positions_of_atoms_that_moved_over_0.15_angstrom": {"Al22": [6.52, 7.86, 1.39], "Al26": [9.7, 6.59, 3.79], "N57": [5.14, 9.17, 1.02], "N94": [8.88, 5.96, 2.31]}}, {"charge": "+1", "unpaired_electrons": 1, "carriers": "on or beside the defect", "lowest_of_the_charges_tried_at_fermi_levels": "above 0.70 eV and below 1.81 eV", "formation_energy_in_r2scan_ev": 0.44, "correction_included_in_hse06_ev": 0.29, "bonds_of_the_added_V": "N at 1.78, N at 1.79, N at 1.93, N at 2.03 Å", "atoms_with_most_spin": [{"atom": "V108", "spin": 0.91}], "other_minima": [{"uncorrected_energy_over_this_in_hse06_ev": 0.29, "unpaired_electrons": 1}], "unpaired_electrons_tried_in_either_method": [1], "starts": {"HSE06": 2, "r²SCAN": 11}, "largest_force_ev_per_angstrom": 0.043, "relaxed_positions_of_atoms_that_moved_over_0.15_angstrom": {"Al22": [6.51, 7.87, 1.39], "Al26": [9.71, 6.63, 3.8], "N57": [5.12, 9.18, 0.99], "N94": [8.89, 5.97, 2.31]}}, {"charge": "0", "unpaired_electrons": 2, "carriers": "on or beside the defect", "lowest_of_the_charges_tried_at_fermi_levels": "above 1.81 eV", "formation_energy_in_r2scan_ev": 1.92, "bonds_of_the_added_V": "N at 1.86, N at 1.90, N at 2.00, N at 2.07 Å", "atoms_with_most_spin": [{"atom": "V108", "spin": 1.77}], "other_minima": [{"uncorrected_energy_over_this_in_hse06_ev": 0.32, "unpaired_electrons": 2}], "unpaired_electrons_tried_in_either_method": [0, 2], "starts": {"HSE06": 2, "r²SCAN": 13}, "largest_force_ev_per_angstrom": 0.018, "relaxed_positions_of_atoms_that_moved_over_0.15_angstrom": {"Al22": [6.52, 7.88, 1.41], "N57": [5.11, 9.19, 0.98], "N94": [8.91, 5.96, 2.32]}}, {"charge": "−1", "unpaired_electrons": 3, "carriers": "on or beside the defect", "formation_energy_in_r2scan_ev": 5.1, "correction_included_in_hse06_ev": 0.09, "bonds_of_the_added_V": "N at 1.92, N at 2.00, N at 2.07, N at 2.16 Å", "atoms_with_most_spin": [{"atom": "V108", "spin": 2.4}], "other_minima": [{"uncorrected_energy_over_this_in_hse06_ev": 0.14, "unpaired_electrons": 1, "carriers": "some trapped elsewhere in the film"}, {"uncorrected_energy_over_this_in_hse06_ev": 0.2, "unpaired_electrons": 3}], "unpaired_electrons_tried_in_either_method": [1, 3], "starts": {"HSE06": 3, "r²SCAN": 16}, "largest_force_ev_per_angstrom": 0.016, "relaxed_positions_of_atoms_that_moved_over_0.15_angstrom": {"Al22": [6.5, 7.88, 1.42], "N55": [9.89, 9.39, 1.98], "N57": [5.12, 9.21, 0.96], "N94": [8.92, 5.95, 2.31], "N105": [8.15, 1.12, 4.41], "N106": [6.81, 8.78, 2.96]}}]}